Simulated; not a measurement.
{"material": "amorphous Ge₀.₈Sc₀.₂O₁.₉ on 4H-SiC", "family": "amorphous insulators on GaN and silicon carbide", "design": {"channel": "4H-SiC", "host": "Ge", "guest": "Sc", "share": 0.2, "nitrogen": 0}, "what": "one periodic stack of amorphous Ge₀.₈Sc₀.₂O₁.₉ and 4H-SiC(0001), with two interfaces", "formula": "Sc8C120Ge32H24O88Si120", "method": "Quenched from the melt with the learned potential PET-MAD, and partly relaxed in r²SCAN with the channel's inner planes held. The barriers use this stack's line-up, HSE06 edges for the channel, and dielectric-dependent PBE0 edges for the vibrating glass. The channel is two mirrored halves, whose backs are capped with hydrogen and face each other across a gap.", "check_against_measurements": {"summary": "Barriers for holes were compared with 18 photoemission values from three groups, mostly of simple oxides on GaN. A change of insulator within one group's values was 0.63 eV off, against 1.03 eV for predicting no change, but among the metal oxides alone it was hardly better than predicting no change. Barriers for electrons failed the same check (1.6 eV off, no better than no change), and oxynitrides, the interface's own dipole and the other properties are unchecked.", "properties": {"barrier for holes": {"bar": "missed, with an error in a change of 0.63 eV, where 0.5 was allowed and predicting no change gives 1.03", "least_change_taken_as_resolved": "0.65 eV"}}, "failed": {"barrier for electrons": "an error in a change of 1.63 eV, against a bar of 0.50 and 1.60 for predicting no change"}}, "known_limit": "Against 12 measured cases on GaN and SiC, ten of this method's conduction edges were within about 0.8 eV, as often high as low. MgO's was about 3 eV too low, and that of an oxide of Al and Ti 1.5 eV too high. So a change in the barrier for electrons between insulators was no better than predicting none.", "caveats": ["By our own rule, a cell is partly crystallised if its cations' strongest Bragg peak is over half a perfect crystal's. Glassy ones have 0.15 to 0.4 of it, and some lie between.", "The hybrid's gaps of these glasses can miss those of real films by about 2 eV either way. Silica's is 9.9 eV against a measured 8.9 (Afanas'ev and Stesmans, 2000), and MgO's barriers on GaN are 2.3 eV for holes and 0.1 for electrons, against a measured 1.2 and 2.8 (Supardan and colleagues, 2019)."], "quench_ps": 13.8, "partly_crystallised": false, "strongest_bragg_peak_of_the_cations": 0.217, "barriers_ev": {"electrons": 0.237, "holes": 2.909}, "r2scan_gap_at_one_k_point_ev": 2.471, "largest_force_left_ev_angstrom": 0.086, "structure_from_learned_potential": {"lattice_angstrom": [[9.228, 5.328, 0.0], [-9.228, 5.328, 0.0], [0.0, 0.0, 47.913]], "sites_fractional": [["Si", 0.0041, 0.5015, 0.5719], ["Si", 0.1667, 0.8331, 0.5727], ["Si", 0.9994, 0.0059, 0.5705], ["Si", 0.1659, 0.3383, 0.5712], ["Si", 0.3385, 0.6707, 0.571], ["Si", 0.3279, 0.1666, 0.5737], ["Si", 0.4986, 0.5029, 0.5713], ["Si", 0.6687, 0.8331, 0.5718], ["Si", 0.5023, 0.0027, 0.5726], ["Si", 0.667, 0.3307, 0.573], ["Si", 0.8397, 0.6713, 0.5731], ["Si", 0.8288, 0.1672, 0.5716], ["C", 0.1697, 0.6694, 0.5589], ["C", 0.3333, 0.0012, 0.5604], ["C", 0.1676, 0.1715, 0.5586], ["C", 0.3325, 0.5026, 0.5578], ["C", 0.5031, 0.8371, 0.5587], ["C", 0.4984, 0.3327, 0.5607], ["C", 0.6707, 0.6673, 0.559], ["C", 0.8315, 0.0012, 0.5586], ["C", 0.6643, 0.1665, 0.558], ["C", 0.8351, 0.5014, 0.5603], ["C", 0.003, 0.8375, 0.5592], ["C", 0.9978, 0.3333, 0.5586], ["Si", 0.1672, 0.6672, 0.5195], ["Si", 0.3334, 0.0003, 0.5201], ["Si", 0.1673, 0.1678, 0.5193], ["Si", 0.3329, 0.5004, 0.519], ["Si", 0.5007, 0.8343, 0.5194], ["Si", 0.4995, 0.3327, 0.5202], ["Si", 0.6678, 0.6668, 0.5196], ["Si", 0.8325, 0.0, 0.5193], ["Si", 0.6659, 0.1664, 0.5192], ["Si", 0.8333, 0.5001, 0.5201], ["Si", 0.0005, 0.8337, 0.5196], ["Si", 0.9994, 0.3332, 0.5193], ["C", 0.1667, 0.5, 0.5064], ["C", 0.3333, 0.8333, 0.5064], ["C", 0.1667, 1.0, 0.5064], ["C", 0.3333, 0.3333, 0.5064], ["C", 0.5, 0.6667, 0.5064], ["C", 0.5, 0.1667, 0.5064], ["C", 0.6667, 0.5, 0.5064], ["C", 0.8333, 0.8333, 0.5064], ["C", 0.6667, 1.0, 0.5064], ["C", 0.8333, 0.3333, 0.5064], ["C", 0.0, 0.6667, 0.5064], ["C", 0.0, 0.1667, 0.5064], ["Si", 0.1667, 0.5, 0.4669], ["Si", 0.3333, 0.8333, 0.4669], ["Si", 0.1667, 1.0, 0.4669], ["Si", 0.3333, 0.3333, 0.4669], ["Si", 0.5, 0.6667, 0.4669], ["Si", 0.5, 0.1667, 0.4669], ["Si", 0.6667, 0.5, 0.4669], ["Si", 0.8333, 0.8333, 0.4669], ["Si", 0.6667, 1.0, 0.4669], ["Si", 0.8333, 0.3333, 0.4669], ["Si", 0.0, 0.6667, 0.4669], ["Si", 0.0, 0.1667, 0.4669], ["C", 0.1667, 0.6667, 0.4537], ["C", 0.3333, 0.0, 0.4537], ["C", 0.1667, 0.1667, 0.4537], ["C", 0.3333, 0.5, 0.4537], ["C", 0.5, 0.8333, 0.4537], ["C", 0.5, 0.3333, 0.4537], ["C", 0.6667, 0.6667, 0.4537], ["C", 0.8333, 0.0, 0.4537], ["C", 0.6667, 0.1667, 0.4537], ["C", 0.8333, 0.5, 0.4537], ["C", 0.0, 0.8333, 0.4537], ["C", 0.0, 0.3333, 0.4537], ["Si", 0.1667, 0.6667, 0.4143], ["Si", 0.3333, 0.0, 0.4143], ["Si", 0.1667, 0.1667, 0.4143], ["Si", 0.3333, 0.5, 0.4143], ["Si", 0.5, 0.8333, 0.4143], ["Si", 0.5, 0.3333, 0.4143], ["Si", 0.6667, 0.6667, 0.4143], ["Si", 0.8333, 0.0, 0.4143], ["Si", 0.6667, 0.1667, 0.4143], ["Si", 0.8333, 0.5, 0.4143], ["Si", 0.0, 0.8333, 0.4143], ["Si", 0.0, 0.3333, 0.4143], ["C", 1.0, 0.5, 0.4013], ["C", 0.1667, 0.8333, 0.4013], ["C", 0.0, 0.0, 0.4013], ["C", 0.1667, 0.3333, 0.4013], ["C", 0.3333, 0.6667, 0.4013], ["C", 0.3333, 0.1667, 0.4013], ["C", 0.5, 0.5, 0.4013], ["C", 0.6667, 0.8333, 0.4013], ["C", 0.5, 1.0, 0.4013], ["C", 0.6667, 0.3333, 0.4013], ["C", 0.8333, 0.6667, 0.4013], ["C", 0.8333, 0.1667, 0.4013], ["Si", 1.0, 0.5, 0.3618], ["Si", 0.1667, 0.8333, 0.3618], ["Si", 0.0, 0.0, 0.3618], ["Si", 0.1667, 0.3333, 0.3618], ["Si", 0.3333, 0.6667, 0.3618], ["Si", 0.3333, 0.1667, 0.3618], ["Si", 0.5, 0.5, 0.3618], ["Si", 0.6667, 0.8333, 0.3618], ["Si", 0.5, 1.0, 0.3618], ["Si", 0.6667, 0.3333, 0.3618], ["Si", 0.8333, 0.6667, 0.3618], ["Si", 0.8333, 0.1667, 0.3618], ["C", 0.1667, 0.6667, 0.3486], ["C", 0.3333, 0.0, 0.3486], ["C", 0.1667, 0.1667, 0.3486], ["C", 0.3333, 0.5, 0.3486], ["C", 0.5, 0.8333, 0.3486], ["C", 0.5, 0.3333, 0.3486], ["C", 0.6667, 0.6667, 0.3486], ["C", 0.8333, 0.0, 0.3486], ["C", 0.6667, 0.1667, 0.3486], ["C", 0.8333, 0.5, 0.3486], ["C", 0.0, 0.8333, 0.3486], ["C", 0.0, 0.3333, 0.3486], ["H", 0.1667, 0.6667, 0.3263], ["H", 0.3333, 0.0, 0.3263], ["H", 0.1667, 0.1667, 0.3263], ["H", 0.3333, 0.5, 0.3263], ["H", 0.5, 0.8333, 0.3263], ["H", 0.5, 0.3333, 0.3263], ["H", 0.6667, 0.6667, 0.3263], ["H", 0.8333, 0.0, 0.3263], ["H", 0.6667, 0.1667, 0.3263], ["H", 0.8333, 0.5, 0.3263], ["H", 0.0, 0.8333, 0.3263], ["H", 0.0, 0.3333, 0.3263], ["Si", 0.0004, 0.5009, 0.0007], ["Si", 0.1625, 0.8293, 0.0013], ["Si", 0.9994, 0.0013, 0.0003], ["Si", 0.1695, 0.3363, 0.0009], ["Si", 0.3286, 0.6653, 0.0008], ["Si", 0.331, 0.1642, 0.9991], ["Si", 0.4985, 0.5007, 0.9977], ["Si", 0.6654, 0.8373, 0.9987], ["Si", 0.4933, 0.9973, 0.9992], ["Si", 0.6672, 0.3285, 0.9984], ["Si", 0.8333, 0.6656, 0.9986], ["Si", 0.8363, 0.1682, 0.0008], ["C", 0.1637, 0.6658, 0.0147], ["C", 0.3299, 0.9984, 0.013], ["C", 0.1674, 0.1674, 0.0131], ["C", 0.3341, 0.5002, 0.0135], ["C", 0.4982, 0.8343, 0.0126], ["C", 0.5004, 0.3322, 0.0111], ["C", 0.6671, 0.6685, 0.0111], ["C", 0.8331, 0.0005, 0.0134], ["C", 0.665, 0.1627, 0.0122], ["C", 0.8305, 0.4977, 0.0126], ["C", 0.9972, 0.8333, 0.0129], ["C", 0.0014, 0.3351, 0.0136], ["Si", 0.166, 0.6664, 0.0531], ["Si", 0.3329, 0.9998, 0.0525], ["Si", 0.1672, 0.1669, 0.0525], ["Si", 0.3337, 0.4999, 0.0525], ["Si", 0.5, 0.8339, 0.0522], ["Si", 0.5002, 0.3335, 0.0515], ["Si", 0.6668, 0.667, 0.0515], ["Si", 0.833, 0.9997, 0.0526], ["Si", 0.6662, 0.1658, 0.0522], ["Si", 0.8323, 0.4995, 0.0521], ["Si", 0.9991, 0.8332, 0.0524], ["Si", 0.0005, 0.334, 0.0528], ["C", 0.1667, 0.5, 0.0656], ["C", 0.3333, 0.8333, 0.0656], ["C", 0.1667, 1.0, 0.0656], ["C", 0.3333, 0.3333, 0.0656], ["C", 0.5, 0.6667, 0.0656], ["C", 0.5, 0.1667, 0.0656], ["C", 0.6667, 0.5, 0.0656], ["C", 0.8333, 0.8333, 0.0656], ["C", 0.6667, 1.0, 0.0656], ["C", 0.8333, 0.3333, 0.0656], ["C", 0.0, 0.6667, 0.0656], ["C", 0.0, 0.1667, 0.0656], ["Si", 0.1667, 0.5, 0.1051], ["Si", 0.3333, 0.8333, 0.1051], ["Si", 0.1667, 1.0, 0.1051], ["Si", 0.3333, 0.3333, 0.1051], ["Si", 0.5, 0.6667, 0.1051], ["Si", 0.5, 0.1667, 0.1051], ["Si", 0.6667, 0.5, 0.1051], ["Si", 0.8333, 0.8333, 0.1051], ["Si", 0.6667, 1.0, 0.1051], ["Si", 0.8333, 0.3333, 0.1051], ["Si", 0.0, 0.6667, 0.1051], ["Si", 0.0, 0.1667, 0.1051], ["C", 0.1667, 0.6667, 0.1183], ["C", 0.3333, 0.0, 0.1183], ["C", 0.1667, 0.1667, 0.1183], ["C", 0.3333, 0.5, 0.1183], ["C", 0.5, 0.8333, 0.1183], ["C", 0.5, 0.3333, 0.1183], ["C", 0.6667, 0.6667, 0.1183], ["C", 0.8333, 0.0, 0.1183], ["C", 0.6667, 0.1667, 0.1183], ["C", 0.8333, 0.5, 0.1183], ["C", 0.0, 0.8333, 0.1183], ["C", 0.0, 0.3333, 0.1183], ["Si", 0.1667, 0.6667, 0.1577], ["Si", 0.3333, 0.0, 0.1577], ["Si", 0.1667, 0.1667, 0.1577], ["Si", 0.3333, 0.5, 0.1577], ["Si", 0.5, 0.8333, 0.1577], ["Si", 0.5, 0.3333, 0.1577], ["Si", 0.6667, 0.6667, 0.1577], ["Si", 0.8333, 0.0, 0.1577], ["Si", 0.6667, 0.1667, 0.1577], ["Si", 0.8333, 0.5, 0.1577], ["Si", 0.0, 0.8333, 0.1577], ["Si", 0.0, 0.3333, 0.1577], ["C", 1.0, 0.5, 0.1707], ["C", 0.1667, 0.8333, 0.1707], ["C", 0.0, 0.0, 0.1707], ["C", 0.1667, 0.3333, 0.1707], ["C", 0.3333, 0.6667, 0.1707], ["C", 0.3333, 0.1667, 0.1707], ["C", 0.5, 0.5, 0.1707], ["C", 0.6667, 0.8333, 0.1707], ["C", 0.5, 1.0, 0.1707], ["C", 0.6667, 0.3333, 0.1707], ["C", 0.8333, 0.6667, 0.1707], ["C", 0.8333, 0.1667, 0.1707], ["Si", 1.0, 0.5, 0.2102], ["Si", 0.1667, 0.8333, 0.2102], ["Si", 0.0, 0.0, 0.2102], ["Si", 0.1667, 0.3333, 0.2102], ["Si", 0.3333, 0.6667, 0.2102], ["Si", 0.3333, 0.1667, 0.2102], ["Si", 0.5, 0.5, 0.2102], ["Si", 0.6667, 0.8333, 0.2102], ["Si", 0.5, 1.0, 0.2102], ["Si", 0.6667, 0.3333, 0.2102], ["Si", 0.8333, 0.6667, 0.2102], ["Si", 0.8333, 0.1667, 0.2102], ["C", 0.1667, 0.6667, 0.2234], ["C", 0.3333, 0.0, 0.2234], ["C", 0.1667, 0.1667, 0.2234], ["C", 0.3333, 0.5, 0.2234], ["C", 0.5, 0.8333, 0.2234], ["C", 0.5, 0.3333, 0.2234], ["C", 0.6667, 0.6667, 0.2234], ["C", 0.8333, 0.0, 0.2234], ["C", 0.6667, 0.1667, 0.2234], ["C", 0.8333, 0.5, 0.2234], ["C", 0.0, 0.8333, 0.2234], ["C", 0.0, 0.3333, 0.2234], ["H", 0.1667, 0.6667, 0.2457], ["H", 0.3333, 0.0, 0.2457], ["H", 0.1667, 0.1667, 0.2457], ["H", 0.3333, 0.5, 0.2457], ["H", 0.5, 0.8333, 0.2457], ["H", 0.5, 0.3333, 0.2457], ["H", 0.6667, 0.6667, 0.2457], ["H", 0.8333, 0.0, 0.2457], ["H", 0.6667, 0.1667, 0.2457], ["H", 0.8333, 0.5, 0.2457], ["H", 0.0, 0.8333, 0.2457], ["H", 0.0, 0.3333, 0.2457], ["Ge", 0.4456, 0.8506, 0.8538], ["Ge", 0.6493, 0.9177, 0.6726], ["O", 0.7748, 0.8527, 0.678], ["O", 0.7836, 0.2092, 0.7162], ["O", 0.1593, 0.8517, 0.8578], ["O", 0.445, 0.1731, 0.7809], ["O", 0.1331, 0.9187, 0.8023], ["O", 0.0629, 0.3237, 0.7498], ["O", 0.0092, 0.1709, 0.9158], ["O", 0.5092, 0.1364, 0.714], ["Ge", 0.0073, 0.6619, 0.9504], ["Ge", 0.3717, 0.0501, 0.9425], ["O", 0.8259, 0.5409, 0.8673], ["Sc", 0.3736, 0.568, 0.9406], ["O", 0.8534, 0.6566, 0.6622], ["O", 0.7241, 0.0837, 0.6556], ["Ge", 0.6857, 0.2288, 0.9335], ["O", 0.3132, 0.6604, 0.9679], ["O", 0.5567, 0.5887, 0.6515], ["O", 0.4404, 0.9731, 0.8774], ["O", 0.6107, 0.8585, 0.8462], ["Ge", 0.1416, 0.219, 0.7464], ["O", 0.2129, 0.3773, 0.8544], ["O", 0.9065, 0.0773, 0.8623], ["O", 0.4295, 0.4123, 0.8052], ["O", 0.3261, 0.3086, 0.7493], ["O", 0.8281, 0.3676, 0.9161], ["Ge", 0.6103, 0.061, 0.731], ["O", 0.6215, 0.2402, 0.6572], ["O", 0.6701, 0.8575, 0.9651], ["O", 0.1039, 0.1274, 0.7123], ["Ge", 0.4645, 0.132, 0.6787], ["O", 0.3748, 0.9646, 0.6632], ["O", 0.8103, 0.4686, 0.6998], ["O", 0.8561, 0.9085, 0.8124], ["O", 0.756, 0.8763, 0.9085], ["O", 0.8622, 0.685, 0.6074], ["Ge", 0.9232, 0.5023, 0.8919], ["O", 0.0888, 0.689, 0.6553], ["O", 0.6159, 0.9297, 0.7075], ["O", 0.9952, 0.0206, 0.6043], ["Ge", 0.4726, 0.1594, 0.8746], ["O", 0.3893, 0.1275, 0.8355], ["O", 0.859, 0.1812, 0.9665], ["O", 0.1353, 0.2087, 0.6524], ["O", 0.3726, 0.2282, 0.6779], ["Sc", 0.0168, 0.2961, 0.8325], ["O", 0.0291, 0.4551, 0.8704], ["O", 0.0266, 0.7801, 0.7088], ["Ge", 0.6865, 0.3944, 0.8491], ["O", 0.483, 0.5152, 0.6043], ["O", 0.6635, 0.8198, 0.6058], ["O", 0.6669, 0.3092, 0.6066], ["Ge", 0.4547, 0.3362, 0.7756], ["O", 0.6135, 0.5693, 0.7043], ["O", 0.2957, 0.1346, 0.8836], ["O", 0.1635, 0.3298, 0.966], ["O", 0.2317, 0.4695, 0.9109], ["Sc", 0.7621, 0.3716, 0.7401], ["Ge", 0.6985, 0.6612, 0.6741], ["Ge", 0.261, 0.9444, 0.8278], ["O", 0.7962, 0.1433, 0.8188], ["O", 0.4735, 0.7518, 0.9192], ["Ge", 0.2168, 0.507, 0.8774], ["O", 0.7931, 0.7722, 0.7445], ["O", 0.3584, 0.6832, 0.6057], ["O", 0.6177, 0.4581, 0.7557], ["Ge", 0.1788, 0.9474, 0.8891], ["O", 0.0024, 0.5105, 0.9664], ["O", 0.0014, 0.019, 0.9659], ["Sc", 0.6021, 0.1613, 0.8006], ["O", 0.6591, 0.2311, 0.8655], ["O", 0.2451, 0.56, 0.6506], ["O", 0.5169, 0.3619, 0.8631], ["O", 0.0764, 0.4353, 0.804], ["O", 0.3008, 0.1535, 0.6081], ["O", 0.8136, 0.1669, 0.6054], ["O", 0.5041, 0.7996, 0.6503], ["Ge", 0.1391, 0.0891, 0.6278], ["Ge", 0.9987, 0.758, 0.6334], ["O", 0.6975, 0.3666, 0.8141], ["O", 0.5096, 0.181, 0.9185], ["Ge", 0.2208, 0.239, 0.6846], ["Ge", 0.0814, 0.4768, 0.7691], ["Ge", 0.6295, 0.6165, 0.7397], ["O", 0.076, 0.9332, 0.6484], ["O", 0.1205, 0.1778, 0.8163], ["Ge", 0.0959, 0.4288, 0.6286], ["O", 0.3224, 0.6743, 0.8618], ["O", 0.356, 0.6982, 0.7047], ["Ge", 0.9767, 0.6263, 0.6888], ["O", 0.2575, 0.4042, 0.6982], ["O", 0.6785, 0.1766, 0.7622], ["Sc", 0.9552, 0.8995, 0.7227], ["O", 0.8539, 0.6652, 0.9643], ["O", 0.2346, 0.6393, 0.76], ["O", 0.32, 0.1474, 0.9646], ["O", 0.0061, 0.9135, 0.8952], ["Ge", 0.2263, 0.5426, 0.688], ["O", 0.4766, 0.0008, 0.9643], ["O", 0.0571, 0.5148, 0.698], ["O", 0.0201, 0.6545, 0.9139], ["Ge", 0.5169, 0.6734, 0.6238], ["Ge", 0.6328, 0.8905, 0.9307], ["Sc", 0.3336, 0.2983, 0.8378], ["Ge", 0.3956, 0.7264, 0.7413], ["Ge", 0.0103, 0.1764, 0.9517], ["O", 0.1614, 0.3448, 0.6056], ["Ge", 0.9172, 0.0117, 0.8958], ["O", 0.4808, 0.9075, 0.7518], ["O", 0.508, 0.0073, 0.6079], ["O", 0.1637, 0.8221, 0.6075], ["Sc", 0.8194, 0.2994, 0.6801], ["O", 0.9352, 0.4928, 0.759], ["O", 0.2473, 0.9185, 0.9203], ["Ge", 0.6647, 0.1587, 0.6254], ["O", 0.6879, 0.073, 0.9236], ["O", 0.4869, 0.6347, 0.7519], ["O", 0.9634, 0.337, 0.6521], ["O", 0.0269, 0.511, 0.6059], ["Ge", 0.0344, 0.0102, 0.7997], ["O", 0.6719, 0.3115, 0.9643], ["O", 0.3932, 0.8931, 0.8206], ["O", 0.1517, 0.8169, 0.967], ["Ge", 0.7802, 0.9882, 0.8343], ["O", 0.4875, 0.5046, 0.9645], ["O", 0.0389, 0.0415, 0.7623], ["Sc", 0.313, 0.8041, 0.6381]]}, "structure_after_r2scan": {"lattice_angstrom": [[9.228, 5.328, 0.0], [-9.228, 5.328, 0.0], [0.0, 0.0, 47.913]], "sites_fractional": [["Si", 0.0034, 0.4998, 0.5722], ["Si", 0.166, 0.8315, 0.5725], ["Si", 0.9983, 0.0045, 0.5707], ["Si", 0.1653, 0.3367, 0.5715], ["Si", 0.3377, 0.6692, 0.571], ["Si", 0.3271, 0.1648, 0.5737], ["Si", 0.4981, 0.5014, 0.5715], ["Si", 0.6679, 0.8315, 0.5719], ["Si", 0.5011, 0.0007, 0.5723], ["Si", 0.666, 0.3296, 0.5731], ["Si", 0.8385, 0.6697, 0.573], ["Si", 0.8289, 0.1664, 0.5718], ["C", 0.1686, 0.6675, 0.5591], ["C", 0.3327, 0.9999, 0.5604], ["C", 0.1669, 0.1701, 0.5587], ["C", 0.332, 0.501, 0.558], ["C", 0.5025, 0.8356, 0.5587], ["C", 0.4978, 0.3317, 0.5608], ["C", 0.6697, 0.6659, 0.559], ["C", 0.8307, 0.0001, 0.5588], ["C", 0.6641, 0.1654, 0.5581], ["C", 0.8345, 0.5, 0.5605], ["C", 0.0022, 0.8365, 0.5593], ["C", 0.9977, 0.3322, 0.5587], ["Si", 0.1671, 0.6668, 0.5195], ["Si", 0.3332, 0.0, 0.52], ["Si", 0.1672, 0.1677, 0.5194], ["Si", 0.3327, 0.5001, 0.5191], ["Si", 0.5007, 0.8341, 0.5194], ["Si", 0.4993, 0.3325, 0.5202], ["Si", 0.6677, 0.6665, 0.5196], ["Si", 0.8323, 0.9998, 0.5194], ["Si", 0.6659, 0.1661, 0.5193], ["Si", 0.8333, 0.4997, 0.5201], ["Si", 0.0004, 0.8337, 0.5196], ["Si", 0.9994, 0.333, 0.5194], ["C", 0.1667, 0.5, 0.5064], ["C", 0.3333, 0.8333, 0.5064], ["C", 0.1667, 1.0, 0.5064], ["C", 0.3333, 0.3333, 0.5064], ["C", 0.5, 0.6667, 0.5064], ["C", 0.5, 0.1667, 0.5064], ["C", 0.6667, 0.5, 0.5064], ["C", 0.8333, 0.8333, 0.5064], ["C", 0.6667, 1.0, 0.5064], ["C", 0.8333, 0.3333, 0.5064], ["C", 0.0, 0.6667, 0.5064], ["C", 0.0, 0.1667, 0.5064], ["Si", 0.1667, 0.5, 0.4669], ["Si", 0.3333, 0.8333, 0.4669], ["Si", 0.1667, 1.0, 0.4669], ["Si", 0.3333, 0.3333, 0.4669], ["Si", 0.5, 0.6667, 0.4669], ["Si", 0.5, 0.1667, 0.4669], ["Si", 0.6667, 0.5, 0.4669], ["Si", 0.8333, 0.8333, 0.4669], ["Si", 0.6667, 1.0, 0.4669], ["Si", 0.8333, 0.3333, 0.4669], ["Si", 0.0, 0.6667, 0.4669], ["Si", 0.0, 0.1667, 0.4669], ["C", 0.1667, 0.6667, 0.4537], ["C", 0.3333, 0.0, 0.4537], ["C", 0.1667, 0.1667, 0.4537], ["C", 0.3333, 0.5, 0.4537], ["C", 0.5, 0.8333, 0.4537], ["C", 0.5, 0.3333, 0.4537], ["C", 0.6667, 0.6667, 0.4537], ["C", 0.8333, 0.0, 0.4537], ["C", 0.6667, 0.1667, 0.4537], ["C", 0.8333, 0.5, 0.4537], ["C", 0.0, 0.8333, 0.4537], ["C", 0.0, 0.3333, 0.4537], ["Si", 0.1667, 0.6667, 0.4143], ["Si", 0.3333, 0.0, 0.4143], ["Si", 0.1667, 0.1667, 0.4143], ["Si", 0.3333, 0.5, 0.4143], ["Si", 0.5, 0.8333, 0.4143], ["Si", 0.5, 0.3333, 0.4143], ["Si", 0.6667, 0.6667, 0.4143], ["Si", 0.8333, 0.0, 0.4143], ["Si", 0.6667, 0.1667, 0.4143], ["Si", 0.8333, 0.5, 0.4143], ["Si", 0.0, 0.8333, 0.4143], ["Si", 0.0, 0.3333, 0.4143], ["C", 1.0, 0.5, 0.4013], ["C", 0.1667, 0.8333, 0.4013], ["C", 0.0, 0.0, 0.4013], ["C", 0.1667, 0.3333, 0.4013], ["C", 0.3333, 0.6667, 0.4013], ["C", 0.3333, 0.1667, 0.4013], ["C", 0.5, 0.5, 0.4013], ["C", 0.6667, 0.8333, 0.4013], ["C", 0.5, 1.0, 0.4013], ["C", 0.6667, 0.3333, 0.4013], ["C", 0.8333, 0.6667, 0.4013], ["C", 0.8333, 0.1667, 0.4013], ["Si", 1.0, 0.5, 0.3618], ["Si", 0.1667, 0.8333, 0.3618], ["Si", 0.0, 0.0, 0.3618], ["Si", 0.1667, 0.3333, 0.3618], ["Si", 0.3333, 0.6667, 0.3618], ["Si", 0.3333, 0.1667, 0.3618], ["Si", 0.5, 0.5, 0.3618], ["Si", 0.6667, 0.8333, 0.3618], ["Si", 0.5, 1.0, 0.3618], ["Si", 0.6667, 0.3333, 0.3618], ["Si", 0.8333, 0.6667, 0.3618], ["Si", 0.8333, 0.1667, 0.3618], ["C", 0.1667, 0.6667, 0.3486], ["C", 0.3333, 0.0, 0.3486], ["C", 0.1667, 0.1667, 0.3486], ["C", 0.3333, 0.5, 0.3486], ["C", 0.5, 0.8333, 0.3486], ["C", 0.5, 0.3333, 0.3486], ["C", 0.6667, 0.6667, 0.3486], ["C", 0.8333, 0.0, 0.3486], ["C", 0.6667, 0.1667, 0.3486], ["C", 0.8333, 0.5, 0.3486], ["C", 0.0, 0.8333, 0.3486], ["C", 0.0, 0.3333, 0.3486], ["H", 0.1667, 0.6667, 0.3263], ["H", 0.3333, 0.0, 0.3263], ["H", 0.1667, 0.1667, 0.3263], ["H", 0.3333, 0.5, 0.3263], ["H", 0.5, 0.8333, 0.3263], ["H", 0.5, 0.3333, 0.3263], ["H", 0.6667, 0.6667, 0.3263], ["H", 0.8333, 0.0, 0.3263], ["H", 0.6667, 0.1667, 0.3263], ["H", 0.8333, 0.5, 0.3263], ["H", 0.0, 0.8333, 0.3263], ["H", 0.0, 0.3333, 0.3263], ["Si", 0.0009, 0.5009, 0.0008], ["Si", 0.1634, 0.8297, 0.0013], ["Si", 0.9997, 0.001, 0.0004], ["Si", 0.1699, 0.3364, 0.0011], ["Si", 0.3297, 0.6657, 0.0007], ["Si", 0.3315, 0.1642, 0.9993], ["Si", 0.4991, 0.5011, 0.9978], ["Si", 0.6656, 0.837, 0.9991], ["Si", 0.4943, 0.9972, 0.9994], ["Si", 0.6676, 0.3291, 0.9986], ["Si", 0.8339, 0.6658, 0.9988], ["Si", 0.8367, 0.1682, 0.0009], ["C", 0.1647, 0.666, 0.0145], ["C", 0.3308, 0.9986, 0.013], ["C", 0.1678, 0.1674, 0.0131], ["C", 0.3346, 0.5006, 0.0135], ["C", 0.4986, 0.8342, 0.0127], ["C", 0.5007, 0.3325, 0.0111], ["C", 0.6676, 0.6685, 0.0112], ["C", 0.8332, 0.0003, 0.0133], ["C", 0.6656, 0.1631, 0.0121], ["C", 0.831, 0.4978, 0.0126], ["C", 0.9981, 0.8335, 0.0129], ["C", 0.0016, 0.3351, 0.0136], ["Si", 0.1662, 0.6663, 0.0531], ["Si", 0.3329, 0.9995, 0.0525], ["Si", 0.1673, 0.1668, 0.0525], ["Si", 0.3336, 0.4998, 0.0525], ["Si", 0.4999, 0.8338, 0.0522], ["Si", 0.5002, 0.3335, 0.0515], ["Si", 0.6669, 0.6669, 0.0515], ["Si", 0.833, 0.9997, 0.0526], ["Si", 0.6663, 0.1656, 0.0522], ["Si", 0.8324, 0.4995, 0.0522], ["Si", 0.9992, 0.8333, 0.0524], ["Si", 0.0005, 0.3341, 0.0528], ["C", 0.1667, 0.5, 0.0656], ["C", 0.3333, 0.8333, 0.0656], ["C", 0.1667, 1.0, 0.0656], ["C", 0.3333, 0.3333, 0.0656], ["C", 0.5, 0.6667, 0.0656], ["C", 0.5, 0.1667, 0.0656], ["C", 0.6667, 0.5, 0.0656], ["C", 0.8333, 0.8333, 0.0656], ["C", 0.6667, 1.0, 0.0656], ["C", 0.8333, 0.3333, 0.0656], ["C", 0.0, 0.6667, 0.0656], ["C", 0.0, 0.1667, 0.0656], ["Si", 0.1667, 0.5, 0.1051], ["Si", 0.3333, 0.8333, 0.1051], ["Si", 0.1667, 1.0, 0.1051], ["Si", 0.3333, 0.3333, 0.1051], ["Si", 0.5, 0.6667, 0.1051], ["Si", 0.5, 0.1667, 0.1051], ["Si", 0.6667, 0.5, 0.1051], ["Si", 0.8333, 0.8333, 0.1051], ["Si", 0.6667, 1.0, 0.1051], ["Si", 0.8333, 0.3333, 0.1051], ["Si", 0.0, 0.6667, 0.1051], ["Si", 0.0, 0.1667, 0.1051], ["C", 0.1667, 0.6667, 0.1183], ["C", 0.3333, 0.0, 0.1183], ["C", 0.1667, 0.1667, 0.1183], ["C", 0.3333, 0.5, 0.1183], ["C", 0.5, 0.8333, 0.1183], ["C", 0.5, 0.3333, 0.1183], ["C", 0.6667, 0.6667, 0.1183], ["C", 0.8333, 0.0, 0.1183], ["C", 0.6667, 0.1667, 0.1183], ["C", 0.8333, 0.5, 0.1183], ["C", 0.0, 0.8333, 0.1183], ["C", 0.0, 0.3333, 0.1183], ["Si", 0.1667, 0.6667, 0.1577], ["Si", 0.3333, 0.0, 0.1577], ["Si", 0.1667, 0.1667, 0.1577], ["Si", 0.3333, 0.5, 0.1577], ["Si", 0.5, 0.8333, 0.1577], ["Si", 0.5, 0.3333, 0.1577], ["Si", 0.6667, 0.6667, 0.1577], ["Si", 0.8333, 0.0, 0.1577], ["Si", 0.6667, 0.1667, 0.1577], ["Si", 0.8333, 0.5, 0.1577], ["Si", 0.0, 0.8333, 0.1577], ["Si", 0.0, 0.3333, 0.1577], ["C", 1.0, 0.5, 0.1707], ["C", 0.1667, 0.8333, 0.1707], ["C", 0.0, 0.0, 0.1707], ["C", 0.1667, 0.3333, 0.1707], ["C", 0.3333, 0.6667, 0.1707], ["C", 0.3333, 0.1667, 0.1707], ["C", 0.5, 0.5, 0.1707], ["C", 0.6667, 0.8333, 0.1707], ["C", 0.5, 1.0, 0.1707], ["C", 0.6667, 0.3333, 0.1707], ["C", 0.8333, 0.6667, 0.1707], ["C", 0.8333, 0.1667, 0.1707], ["Si", 1.0, 0.5, 0.2102], ["Si", 0.1667, 0.8333, 0.2102], ["Si", 0.0, 0.0, 0.2102], ["Si", 0.1667, 0.3333, 0.2102], ["Si", 0.3333, 0.6667, 0.2102], ["Si", 0.3333, 0.1667, 0.2102], ["Si", 0.5, 0.5, 0.2102], ["Si", 0.6667, 0.8333, 0.2102], ["Si", 0.5, 1.0, 0.2102], ["Si", 0.6667, 0.3333, 0.2102], ["Si", 0.8333, 0.6667, 0.2102], ["Si", 0.8333, 0.1667, 0.2102], ["C", 0.1667, 0.6667, 0.2234], ["C", 0.3333, 0.0, 0.2234], ["C", 0.1667, 0.1667, 0.2234], ["C", 0.3333, 0.5, 0.2234], ["C", 0.5, 0.8333, 0.2234], ["C", 0.5, 0.3333, 0.2234], ["C", 0.6667, 0.6667, 0.2234], ["C", 0.8333, 0.0, 0.2234], ["C", 0.6667, 0.1667, 0.2234], ["C", 0.8333, 0.5, 0.2234], ["C", 0.0, 0.8333, 0.2234], ["C", 0.0, 0.3333, 0.2234], ["H", 0.1667, 0.6667, 0.2457], ["H", 0.3333, 0.0, 0.2457], ["H", 0.1667, 0.1667, 0.2457], ["H", 0.3333, 0.5, 0.2457], ["H", 0.5, 0.8333, 0.2457], ["H", 0.5, 0.3333, 0.2457], ["H", 0.6667, 0.6667, 0.2457], ["H", 0.8333, 0.0, 0.2457], ["H", 0.6667, 0.1667, 0.2457], ["H", 0.8333, 0.5, 0.2457], ["H", 0.0, 0.8333, 0.2457], ["H", 0.0, 0.3333, 0.2457], ["Ge", 0.4518, 0.8548, 0.8548], ["Ge", 0.6532, 0.9123, 0.6724], ["O", 0.7792, 0.847, 0.6782], ["O", 0.7946, 0.2055, 0.7169], ["O", 0.1732, 0.8541, 0.8577], ["O", 0.449, 0.1666, 0.7811], ["O", 0.1391, 0.921, 0.8027], ["O", 0.0684, 0.3215, 0.7513], ["O", 0.0188, 0.1728, 0.9161], ["O", 0.5206, 0.1304, 0.7133], ["Ge", 0.0085, 0.6625, 0.9509], ["Ge", 0.3719, 0.049, 0.9429], ["O", 0.8302, 0.5432, 0.8673], ["Sc", 0.3801, 0.5722, 0.9405], ["O", 0.8524, 0.6456, 0.6612], ["O", 0.7253, 0.078, 0.6552], ["Ge", 0.6891, 0.2291, 0.9343], ["O", 0.3176, 0.662, 0.9676], ["O", 0.5558, 0.5886, 0.6523], ["O", 0.4484, 0.9774, 0.8783], ["O", 0.616, 0.8593, 0.8478], ["Ge", 0.1427, 0.2139, 0.7468], ["O", 0.2167, 0.3806, 0.8545], ["O", 0.9054, 0.084, 0.8633], ["O", 0.4287, 0.404, 0.8046], ["O", 0.327, 0.2946, 0.7487], ["O", 0.8294, 0.368, 0.9162], ["Ge", 0.6199, 0.0563, 0.7312], ["O", 0.6158, 0.2291, 0.6569], ["O", 0.6675, 0.8551, 0.9653], ["O", 0.1013, 0.1221, 0.7127], ["Ge", 0.4619, 0.1239, 0.6791], ["O", 0.3665, 0.9559, 0.6642], ["O", 0.8192, 0.4582, 0.6991], ["O", 0.8609, 0.9074, 0.814], ["O", 0.7679, 0.8798, 0.9108], ["O", 0.86, 0.6825, 0.6073], ["Ge", 0.925, 0.5038, 0.8924], ["O", 0.0901, 0.6843, 0.6548], ["O", 0.6308, 0.9286, 0.7076], ["O", 0.9928, 0.0204, 0.6044], ["Ge", 0.4802, 0.1638, 0.8763], ["O", 0.3948, 0.132, 0.8358], ["O", 0.8599, 0.1814, 0.9663], ["O", 0.1369, 0.2024, 0.6528], ["O", 0.3756, 0.2254, 0.6811], ["Sc", 0.0203, 0.2964, 0.8333], ["O", 0.0328, 0.4587, 0.8708], ["O", 0.0141, 0.772, 0.7079], ["Ge", 0.6906, 0.397, 0.8492], ["O", 0.4847, 0.5137, 0.6047], ["O", 0.6625, 0.8178, 0.606], ["O", 0.6629, 0.3058, 0.6067], ["Ge", 0.4569, 0.3284, 0.7752], ["O", 0.6278, 0.5644, 0.7047], ["O", 0.3015, 0.1387, 0.8836], ["O", 0.1645, 0.3304, 0.9661], ["O", 0.2373, 0.4749, 0.9107], ["Sc", 0.7717, 0.3682, 0.7397], ["Ge", 0.7019, 0.6548, 0.6738], ["Ge", 0.2705, 0.9501, 0.8276], ["O", 0.7994, 0.1412, 0.8188], ["O", 0.4803, 0.7553, 0.9182], ["Ge", 0.2209, 0.5117, 0.8773], ["O", 0.7956, 0.7695, 0.746], ["O", 0.3577, 0.6811, 0.6058], ["O", 0.6216, 0.4502, 0.7557], ["Ge", 0.1834, 0.9507, 0.8883], ["O", 0.0036, 0.5107, 0.9664], ["O", 0.0017, 0.0186, 0.966], ["Sc", 0.6074, 0.1586, 0.801], ["O", 0.6644, 0.2349, 0.8659], ["O", 0.2494, 0.5573, 0.6507], ["O", 0.5229, 0.3666, 0.8634], ["O", 0.0796, 0.4353, 0.8047], ["O", 0.2991, 0.1491, 0.6082], ["O", 0.8144, 0.1688, 0.6058], ["O", 0.5047, 0.7981, 0.6504], ["Ge", 0.1368, 0.0829, 0.6275], ["Ge", 0.9978, 0.7516, 0.6329], ["O", 0.7, 0.364, 0.8143], ["O", 0.5118, 0.1806, 0.9187], ["Ge", 0.2205, 0.2337, 0.685], ["Ge", 0.0885, 0.4772, 0.7697], ["Ge", 0.6365, 0.6105, 0.74], ["O", 0.0728, 0.9266, 0.648], ["O", 0.1228, 0.1757, 0.8178], ["Ge", 0.0964, 0.4274, 0.629], ["O", 0.3256, 0.6762, 0.8604], ["O", 0.3766, 0.6929, 0.7049], ["Ge", 0.9813, 0.6205, 0.6882], ["O", 0.2535, 0.3974, 0.6986], ["O", 0.6831, 0.1734, 0.7622], ["Sc", 0.9484, 0.8943, 0.7215], ["O", 0.8552, 0.6658, 0.9644], ["O", 0.2456, 0.6374, 0.761], ["O", 0.3209, 0.147, 0.9647], ["O", 0.0089, 0.9175, 0.8903], ["Ge", 0.2355, 0.544, 0.6881], ["O", 0.4788, 0.001, 0.9642], ["O", 0.0811, 0.5371, 0.7011], ["O", 0.021, 0.6562, 0.9143], ["Ge", 0.5159, 0.6708, 0.6238], ["Ge", 0.6374, 0.8928, 0.9311], ["Sc", 0.3386, 0.3003, 0.8386], ["Ge", 0.4047, 0.7198, 0.7416], ["Ge", 0.0126, 0.1768, 0.9521], ["O", 0.1604, 0.3425, 0.6061], ["Ge", 0.9221, 0.0154, 0.8961], ["O", 0.4932, 0.9012, 0.7519], ["O", 0.5051, 0.003, 0.6078], ["O", 0.163, 0.8189, 0.6074], ["Sc", 0.8111, 0.2823, 0.6797], ["O", 0.9418, 0.4918, 0.7594], ["O", 0.2456, 0.9216, 0.9202], ["Ge", 0.6615, 0.155, 0.6247], ["O", 0.6923, 0.0748, 0.9233], ["O", 0.4907, 0.6231, 0.7523], ["O", 0.972, 0.3447, 0.6546], ["O", 0.0244, 0.507, 0.6065], ["Ge", 0.0376, 0.0097, 0.8005], ["O", 0.6714, 0.3123, 0.9644], ["O", 0.4068, 0.9029, 0.821], ["O", 0.1538, 0.8179, 0.9669], ["Ge", 0.7838, 0.9884, 0.8351], ["O", 0.4893, 0.5059, 0.9645], ["O", 0.0372, 0.0396, 0.7633], ["Sc", 0.314, 0.8033, 0.6374]]}, "definitions": "The barrier for holes is the channel's valence edge less the insulator's, and that for electrons is the insulator's conduction edge less the channel's. By our own rule, the glass's valence edge passes over one filled level for every 20 anions, which in oxides usually puts it 0.2 to 0.7 eV under the highest, and with nitrogen can put it further. Its conduction edge passes over up to as many empty levels that are spread over fewer than ten atoms.", "run_times": ["r²SCAN and HSE06 on the channel's crystal (8 atoms): 8 s on 16 vCPUs (Intel Xeon).", "melt, quench and vibrations of the glass with PET-MAD, 6 runs (116 atoms): 2,376 to 3,223 s each on 4 vCPUs (AMD EPYC).", "r²SCAN relaxation of the glass in the DFT code, 6 runs (116 atoms): 226 to 711 s each on 16 vCPUs (AMD EPYC, Intel Xeon).", "levels of the glass in the DFT code, once with HSE06 and twice with dielectric-dependent PBE0, 6 runs (116 atoms): 438 to 780 s each on 16 vCPUs (AMD EPYC).", "melt and quench of the insulator on the channel with PET-MAD, 10 runs (296 atoms): 1,007 to 4,465 s each on 16 vCPUs (AMD EPYC, Intel Xeon).", "r²SCAN relaxation of the stack in the DFT code, 10 runs (392 atoms): 260 to 508 s each on 16 vCPUs (AMD EPYC, Intel Xeon)."]}